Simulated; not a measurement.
{"material": "Cr₃Ga on AlGaAs₂(110)", "family": "metallic compounds on III–V and II–VI semiconductors", "design": {"semiconductor": "AlGaAs2", "face": "(110)", "contact": "Cr3Ga"}, "name": "Cr₃Ga on AlGaAs₂(110)", "semiconductor": "AlGaAs2", "semiconductor_face": "(110)", "contact": "Cr3Ga", "contact_structure": "relaxed from COD 1524415", "contact_space_group": "Pm-3n", "spin": "none, so any magnetic order is left out", "terminating_element": null, "segregated_element": null, "method": "Periodic cells of alternating semiconductor and contact, each with two interfaces and its own orientation of the contact, which takes the strain. The learned potential PET-MAD chose each cell's endings and arrangement. Our DFT code then relaxed all but the semiconductor's middle in r²SCAN (PAW, 480 eV). A barrier joins r²SCAN's Fermi level to the bulk's HSE06 band edges through the electrostatic potential in that middle, with spin–orbit coupling in the valence edge. It and the interface energy are means of the cell's two interfaces. The interface energy is against the bulk semiconductor and the strained contact, whose strain energy is the learned potential's, at the chemical potentials given, which are in the middle of any range that is left free, and against the pure element for any added atoms. That with no reservoir has each cell at the potentials that favour it least, of those that the two crystals allow with the difference between the two mixed elements held as given. A relaxation has settled once its forces are under 0.12 eV/Å and the next step promises under 0.03 eV, or once they are under 0.35 eV/Å and two steps have gained under 0.03 eV.", "check_against_measurements": {"summary": "This method failed its comparison with measurements on such contacts. Against 47 published barriers of cleanly laid contacts on III–V crystals, nearly all pure metals and two on an antimony-covered face, it was 0.30 eV off (root mean square), and 0.19 eV too low on average. The difference between two contacts on one crystal was 0.22 eV off, which is worse than the 0.17 eV of predicting none, though the difference between two semiconductors under one metal did beat that. These compounds, the ordered alloys and interface energies are unchecked. So these values are this method's, and aren't known to be a real contact's.", "properties": {}}, "notes": ["with one cell, the barrier is that of the arrangement found, and another search could give a different one", "arsenic's chemical potential is against its layers as r²SCAN relaxed them, which lie much further apart than in grey arsenic", "every interface is clean and at 0 K; the search lets the outer 3 to 4 Å of each crystal mix, which for a reactive metal can take up most or all of the contact, as that may be only 11 Å thick", "the search is short and can miss the lowest arrangement, and the barriers have no image lowering or band bending", "the k-mesh is shifted to leave out the zone's centre, so states at a band's very edge aren't sampled; a negative barrier means that the Fermi level lies in the band, and its size is rough", "VASP supplied the band edges' small steps from the k-mesh to the true extrema, and the spin–orbit shift", "the two mixed elements' chemical potentials differ as the energies of formation of AlAs and GaAs do, or as nearly as the contact allows", "AlGaAs₂ is an ordered crystal, which stands for the alloy with equal parts", "a parent compound's calculated gap is 0.2 to 0.4 eV too narrow, so this crystal's is probably narrower than the real alloy's"], "electron_barrier_eV": 0.77, "hole_barrier_eV": 0.97, "hse06_band_gap_eV": 1.74, "interface_energy_J_per_m2": 1.63, "interface_energy_with_no_reservoir_J_per_m2": 1.73, "values_are": "means over the cells", "cells_without_a_result": 0, "barrier_standard_error_eV": 0.14, "barrier_standard_error_is": "from the 0.14 eV by which such a contact's cells usually scatter", "chemical_potentials_against_the_elements_eV": {"Al": -0.45, "Ga": -0.1, "As": -0.79, "Cr": -0.03}, "cells": [{"contact_face": "(110)", "contact_strains_percent": [1.8, 1.6], "area_angstrom2": 91.0, "formula": "Al29As53Cr72Ga59", "electron_barrier_eV": 0.77, "hole_barrier_eV": 0.97, "interface_energy_J_per_m2": 1.63, "k_mesh": [4, 2, 1], "largest_force_eV_per_angstrom": 0.083, "relaxation_settled": true, "thickest_mixed_layer_angstrom": 0.0, "contact_atoms": 102, "contact_atoms_over_3.6_angstrom_from_the_semiconductors": 68, "structure_from_the_learned_potential": {"lattice_angstrom": [[8.029, 0.0, 0.0], [0.0, 11.333, 0.0], [1.864, 3.077, 41.663]], "species": ["Ga", "Ga", "Ga", "Ga", "Ga", "Ga", "Cr", "Cr", "Cr", "Cr", "Cr", "Cr", "Cr", "Cr", "Cr", "Cr", "Cr", "Cr", "Cr", "Cr", "Cr", "Cr", "Cr", "Cr", "Ga", "Ga", "Ga", "Ga", "Ga", "Ga", "Ga", "Ga", "Ga", "As", "As", "Ga", "Ga", "Al", "As", "As", "Al", "Al", "Al", "As", "As", "As", "As", "As", "Ga", "As", "Ga", "Ga", "Ga", "Al", "Al", "Al", "Al", "As", "As", "As", "As", "Ga", "As", "Ga", "As", "Ga", "As", "Ga", "As", "Al", "Al", "Al", "Al", "As", "As", "As", "As", "Ga", "As", "Ga", "As", "Ga", "As", "Ga", "As", "Al", "Al", "Al", "Al", "As", "As", "As", "As", "Ga", "As", "Ga", "As", "Ga", "As", "Ga", "As", "Al", "Al", "Al", "Al", "As", "As", "As", "As", "Ga", "As", "Ga", "As", "Ga", "As", "Ga", "As", "As", "As", "As", "As", "Al", "Al", "Al", "Al", "Ga", "Ga", "Ga", "As", "As", "Ga", "As", "As", "As", "Al", "As", "Al", "As", "Al", "Al", "Al", "Ga", "Ga", "Ga", "Ga", "Ga", "Ga", "Cr", "Cr", "Cr", "Cr", "Cr", "Cr", "Cr", "Cr", "Cr", "Cr", "Cr", "Cr", "Cr", "Cr", "Cr", "Cr", "Cr", "Cr", "Ga", "Ga", "Ga", "Ga", "Ga", "Ga", "Cr", "Cr", "Cr", "Cr", "Cr", "Cr", "Cr", "Cr", "Cr", "Cr", "Cr", "Cr", "Cr", "Cr", "Cr", "Cr", "Cr", "Cr", "Ga", "Ga", "Ga", "Ga", "Ga", "Ga", "Cr", "Cr", "Cr", "Cr", "Cr", "Cr", "Cr", "Cr", "Cr", "Cr", "Cr", "Cr", "Cr", "Cr", "Cr", "Cr", "Cr", "Cr"], "cartesian_positions_angstrom": [[4.525, 7.101, -18.636], [7.2, 3.337, -18.61], [1.824, 10.883, -18.598], [3.192, 3.292, -18.588], [5.848, 10.85, -18.583], [0.467, 7.089, -18.553], [3.879, 9.482, -17.789], [1.152, 4.726, -17.789], [6.459, 8.472, -17.75], [3.787, 0.884, -17.732], [1.224, 1.951, -17.704], [6.532, 5.68, -17.623], [3.856, 5.212, -17.096], [6.536, 1.433, -17.093], [2.518, 7.137, -17.05], [1.217, 8.984, -17.01], [7.86, 10.896, -17.006], [5.202, 3.398, -16.976], [7.841, 3.854, -16.272], [5.14, 7.382, -16.233], [2.531, 2.869, -16.199], [2.449, 11.308, -16.193], [5.258, 10.431, -16.182], [7.8, 6.57, -16.142], [4.551, 1.486, -15.486], [3.317, 8.975, -15.462], [7.213, 8.933, -15.457], [1.886, 5.185, -15.445], [0.435, 1.513, -15.394], [4.478, 4.95, -14.726], [1.474, 7.624, -14.529], [6.411, 2.799, -14.517], [6.896, 11.21, -14.325], [6.116, 6.955, -14.07], [2.489, 1.49, -14.028], [7.734, 5.03, -14.034], [4.153, 10.794, -13.951], [1.84, 8.524, -12.188], [7.901, 10.064, -12.176], [4.105, 4.316, -12.183], [6.074, 2.856, -12.001], [6.081, 8.436, -11.987], [2.174, 2.843, -11.964], [3.973, 9.728, -11.848], [0.116, 4.172, -11.83], [1.987, 7.15, -10.112], [5.987, 1.4, -10.045], [2.022, 1.378, -10.02], [4.003, 5.716, -10.131], [6.063, 7.048, -10.002], [7.993, 11.339, -10.074], [4.01, 11.297, -9.958], [0.06, 5.684, -9.931], [2.006, 8.496, -8.039], [5.995, 2.84, -8.034], [2.022, 2.824, -8.022], [6.042, 8.497, -8.015], [3.999, 4.277, -8.094], [0.008, 9.918, -8.055], [0.004, 4.211, -7.995], [4.025, 9.877, -7.984], [8.029, 0.0, -6.022], [6.022, 7.089, -6.022], [8.029, 5.667, -6.022], [6.022, 1.422, -6.022], [4.015, 0.0, -6.022], [2.007, 7.089, -6.022], [4.015, 5.667, -6.022], [2.007, 1.422, -6.022], [6.022, 8.5, -4.015], [6.022, 2.833, -4.015], [2.007, 8.5, -4.015], [2.007, 2.833, -4.015], [8.029, 9.911, -4.015], [8.029, 4.245, -4.015], [4.015, 9.911, -4.015], [4.015, 4.245, -4.015], [8.029, 0.0, -2.007], [6.022, 7.089, -2.007], [8.029, 5.667, -2.007], [6.022, 1.422, -2.007], [4.015, 0.0, -2.007], [2.007, 7.089, -2.007], [4.015, 5.667, -2.007], [2.007, 1.422, -2.007], [6.022, 8.5, 0.0], [6.022, 2.833, 0.0], [2.007, 8.5, 0.0], [2.007, 2.833, 0.0], [8.029, 9.911, 0.0], [8.029, 4.245, 0.0], [4.015, 9.911, 0.0], [4.015, 4.245, 0.0], [8.029, 0.0, 2.007], [6.022, 7.089, 2.007], [8.029, 5.667, 2.007], [6.022, 1.422, 2.007], [4.015, 0.0, 2.007], [2.007, 7.089, 2.007], [4.015, 5.667, 2.007], [2.007, 1.422, 2.007], [6.022, 8.5, 4.015], [6.022, 2.833, 4.015], [2.007, 8.5, 4.015], [2.007, 2.833, 4.015], [8.029, 9.911, 4.015], [8.029, 4.245, 4.015], [4.015, 9.911, 4.015], [4.015, 4.245, 4.015], [8.029, 0.0, 6.022], [6.022, 7.089, 6.022], [8.029, 5.667, 6.022], [6.022, 1.422, 6.022], [4.015, 0.0, 6.022], [2.007, 7.089, 6.022], [4.015, 5.667, 6.022], [2.007, 1.422, 6.022], [3.997, 4.2, 7.962], [0.009, 4.2, 7.992], [8.014, 9.905, 8.064], [4.028, 9.938, 8.074], [6.018, 8.528, 7.986], [2.006, 2.788, 8.017], [6.024, 2.833, 8.04], [2.0, 8.533, 8.056], [0.004, 5.705, 9.876], [3.953, 5.634, 9.91], [4.097, 11.477, 10.003], [5.978, 7.051, 9.947], [1.929, 1.299, 9.98], [7.941, 11.187, 10.166], [2.001, 7.102, 10.12], [6.127, 1.545, 10.152], [4.103, 4.033, 11.734], [2.019, 2.664, 11.978], [0.148, 4.526, 12.104], [5.774, 8.046, 12.139], [4.157, 10.163, 12.175], [7.342, 10.572, 12.572], [6.765, 2.159, 12.582], [1.736, 7.004, 12.601], [6.0, 4.602, 13.446], [1.156, 0.735, 13.509], [4.898, 0.769, 13.573], [2.646, 4.702, 13.613], [7.792, 8.232, 13.612], [3.717, 8.11, 13.601], [0.399, 3.17, 14.248], [0.349, 5.801, 14.284], [5.694, 9.697, 14.343], [3.014, 10.532, 14.361], [3.001, 2.218, 14.455], [5.7, 6.876, 14.488], [7.05, 0.697, 15.064], [5.676, 2.629, 15.161], [0.375, 10.216, 15.15], [1.742, 8.278, 15.209], [3.033, 6.426, 15.328], [4.415, 4.486, 15.418], [7.044, 4.969, 15.832], [1.698, 4.023, 15.864], [1.77, 1.25, 15.87], [4.329, 11.528, 15.901], [6.988, 7.784, 15.914], [4.395, 8.79, 15.918], [7.74, 2.613, 16.667], [0.964, 6.37, 16.735], [6.384, 10.17, 16.718], [2.353, 10.193, 16.767], [3.708, 2.571, 16.832], [5.059, 6.422, 16.857], [0.38, 8.771, 17.532], [3.028, 4.992, 17.545], [5.762, 1.203, 17.512], [0.318, 11.578, 17.52], [2.985, 7.796, 17.531], [5.71, 4.005, 17.533], [7.064, 6.39, 18.365], [1.666, 2.613, 18.33], [4.379, 10.174, 18.325], [5.724, 8.31, 18.356], [0.345, 4.483, 18.326], [3.027, 0.711, 18.358], [7.074, 10.66, 19.1], [1.698, 6.874, 19.128], [4.393, 3.099, 19.167], [1.67, 9.691, 19.13], [4.343, 5.895, 19.179], [7.038, 2.13, 19.092], [3.696, 8.283, 19.905], [6.382, 4.5, 19.931], [1.022, 0.73, 19.916], [7.721, 8.288, 19.928], [2.347, 4.492, 19.926], [5.047, 0.722, 19.911], [5.731, 6.886, 20.713], [0.368, 3.096, 20.707], [3.041, 10.654, 20.709], [5.689, 9.683, 20.68], [0.336, 5.907, 20.7], [3.018, 2.121, 20.698], [4.364, 4.507, 21.499], [7.048, 0.735, 21.484], [1.7, 8.297, 21.491], [3.044, 6.39, 21.492], [5.709, 2.606, 21.5], [0.372, 10.172, 21.492], [4.379, 8.772, 22.287], [7.083, 4.977, 22.325], [1.709, 1.2, 22.318], [7.028, 7.796, 22.316], [1.662, 4.018, 22.316], [4.342, 11.574, 22.307]]}, "structure_relaxed_in_r2scan": {"lattice_angstrom": [[8.029, 0.0, 0.0], [0.0, 11.333, 0.0], [1.856, 3.074, 41.662]], "species": ["Ga", "Ga", "Ga", "Ga", "Ga", "Ga", "Cr", "Cr", "Cr", "Cr", "Cr", "Cr", "Cr", "Cr", "Cr", "Cr", "Cr", "Cr", "Cr", "Cr", "Cr", "Cr", "Cr", "Cr", "Ga", "Ga", "Ga", "Ga", "Ga", "Ga", "Ga", "Ga", "Ga", "As", "As", "Ga", "Ga", "Al", "As", "As", "Al", "Al", "Al", "As", "As", "As", "As", "As", "Ga", "As", "Ga", "Ga", "Ga", "Al", "Al", "Al", "Al", "As", "As", "As", "As", "Ga", "As", "Ga", "As", "Ga", "As", "Ga", "As", "Al", "Al", "Al", "Al", "As", "As", "As", "As", "Ga", "As", "Ga", "As", "Ga", "As", "Ga", "As", "Al", "Al", "Al", "Al", "As", "As", "As", "As", "Ga", "As", "Ga", "As", "Ga", "As", "Ga", "As", "Al", "Al", "Al", "Al", "As", "As", "As", "As", "Ga", "As", "Ga", "As", "Ga", "As", "Ga", "As", "As", "As", "As", "As", "Al", "Al", "Al", "Al", "Ga", "Ga", "Ga", "As", "As", "Ga", "As", "As", "As", "Al", "As", "Al", "As", "Al", "Al", "Al", "Ga", "Ga", "Ga", "Ga", "Ga", "Ga", "Cr", "Cr", "Cr", "Cr", "Cr", "Cr", "Cr", "Cr", "Cr", "Cr", "Cr", "Cr", "Cr", "Cr", "Cr", "Cr", "Cr", "Cr", "Ga", "Ga", "Ga", "Ga", "Ga", "Ga", "Cr", "Cr", "Cr", "Cr", "Cr", "Cr", "Cr", "Cr", "Cr", "Cr", "Cr", "Cr", "Cr", "Cr", "Cr", "Cr", "Cr", "Cr", "Ga", "Ga", "Ga", "Ga", "Ga", "Ga", "Cr", "Cr", "Cr", "Cr", "Cr", "Cr", "Cr", "Cr", "Cr", "Cr", "Cr", "Cr", "Cr", "Cr", "Cr", "Cr", "Cr", "Cr"], "cartesian_positions_angstrom": [[4.531, 7.1, -18.615], [7.211, 3.33, -18.598], [1.853, 10.891, -18.589], [3.198, 3.29, -18.576], [5.861, 10.853, -18.574], [0.462, 7.081, -18.514], [3.904, 9.495, -17.782], [1.162, 4.714, -17.784], [6.444, 8.461, -17.743], [3.796, 0.892, -17.731], [1.228, 1.954, -17.717], [6.522, 5.667, -17.641], [3.843, 5.214, -17.062], [6.527, 1.438, -17.064], [2.54, 7.137, -17.038], [1.219, 9.021, -16.998], [7.879, 10.894, -17.012], [5.218, 3.398, -16.98], [7.86, 3.867, -16.262], [5.16, 7.416, -16.221], [2.525, 2.876, -16.197], [2.466, 11.312, -16.181], [5.254, 10.455, -16.166], [7.81, 6.574, -16.106], [4.55, 1.51, -15.481], [3.318, 8.962, -15.454], [7.212, 8.96, -15.456], [1.911, 5.201, -15.43], [0.451, 1.495, -15.393], [4.605, 4.919, -14.733], [1.455, 7.632, -14.528], [6.449, 2.77, -14.518], [6.886, 11.206, -14.285], [6.11, 6.931, -14.048], [2.499, 1.518, -14.015], [7.761, 5.031, -14.041], [4.137, 10.824, -13.945], [1.84, 8.507, -12.207], [7.91, 10.059, -12.174], [4.061, 4.352, -12.183], [6.019, 2.869, -12.031], [6.084, 8.436, -11.999], [2.147, 2.873, -11.948], [3.972, 9.714, -11.856], [0.077, 4.172, -11.829], [1.981, 7.15, -10.103], [5.979, 1.41, -10.057], [2.012, 1.374, -10.024], [3.992, 5.706, -10.114], [6.048, 7.049, -10.001], [7.983, 11.337, -10.076], [4.01, 11.296, -9.975], [0.05, 5.689, -9.932], [1.999, 8.501, -8.046], [5.991, 2.839, -8.046], [2.018, 2.824, -8.032], [6.036, 8.5, -8.024], [3.997, 4.278, -8.073], [0.001, 9.928, -8.046], [-0.001, 4.216, -7.992], [4.018, 9.888, -7.988], [8.029, 0.0, -6.022], [6.022, 7.089, -6.022], [8.029, 5.667, -6.022], [6.022, 1.422, -6.022], [4.015, 0.0, -6.022], [2.007, 7.089, -6.022], [4.015, 5.667, -6.022], [2.007, 1.422, -6.022], [6.022, 8.5, -4.015], [6.022, 2.833, -4.015], [2.007, 8.5, -4.015], [2.007, 2.833, -4.015], [8.029, 9.911, -4.015], [8.029, 4.245, -4.015], [4.015, 9.911, -4.015], [4.015, 4.245, -4.015], [8.029, 0.0, -2.007], [6.022, 7.089, -2.007], [8.029, 5.667, -2.007], [6.022, 1.422, -2.007], [4.015, 0.0, -2.007], [2.007, 7.089, -2.007], [4.015, 5.667, -2.007], [2.007, 1.422, -2.007], [6.022, 8.5, 0.0], [6.022, 2.833, 0.0], [2.007, 8.5, 0.0], [2.007, 2.833, 0.0], [8.029, 9.911, 0.0], [8.029, 4.245, 0.0], [4.015, 9.911, 0.0], [4.015, 4.245, 0.0], [8.029, 0.0, 2.007], [6.022, 7.089, 2.007], [8.029, 5.667, 2.007], [6.022, 1.422, 2.007], [4.015, 0.0, 2.007], [2.007, 7.089, 2.007], [4.015, 5.667, 2.007], [2.007, 1.422, 2.007], [6.022, 8.5, 4.015], [6.022, 2.833, 4.015], [2.007, 8.5, 4.015], [2.007, 2.833, 4.015], [8.029, 9.911, 4.015], [8.029, 4.245, 4.015], [4.015, 9.911, 4.015], [4.015, 4.245, 4.015], [8.029, 0.0, 6.022], [6.022, 7.089, 6.022], [8.029, 5.667, 6.022], [6.022, 1.422, 6.022], [4.015, 0.0, 6.022], [2.007, 7.089, 6.022], [4.015, 5.667, 6.022], [2.007, 1.422, 6.022], [4.003, 4.207, 7.953], [0.013, 4.204, 7.98], [8.014, 9.92, 8.049], [4.027, 9.954, 8.072], [6.018, 8.535, 7.997], [2.014, 2.786, 8.038], [6.032, 2.833, 8.059], [1.999, 8.544, 8.058], [-0.02, 5.705, 9.869], [3.915, 5.658, 9.893], [4.116, 11.499, 10.02], [5.961, 7.052, 9.939], [1.934, 1.295, 9.987], [7.954, 11.154, 10.193], [1.961, 7.121, 10.1], [6.153, 1.541, 10.16], [4.086, 4.085, 11.71], [2.048, 2.672, 11.973], [0.148, 4.498, 12.073], [5.729, 7.997, 12.147], [4.146, 10.135, 12.149], [7.436, 10.501, 12.597], [6.781, 2.141, 12.598], [1.759, 7.054, 12.59], [6.026, 4.608, 13.425], [1.146, 0.744, 13.528], [4.88, 0.756, 13.57], [2.653, 4.729, 13.61], [7.77, 8.185, 13.63], [3.705, 8.136, 13.64], [0.476, 3.158, 14.23], [0.366, 5.812, 14.27], [5.704, 9.676, 14.3], [2.99, 10.524, 14.359], [2.986, 2.245, 14.435], [5.676, 6.842, 14.49], [7.042, 0.674, 15.053], [5.658, 2.626, 15.123], [0.388, 10.215, 15.143], [1.744, 8.276, 15.222], [3.057, 6.43, 15.346], [4.43, 4.494, 15.373], [7.049, 4.978, 15.848], [1.7, 4.014, 15.886], [1.761, 1.228, 15.889], [4.312, 11.52, 15.895], [7.006, 7.783, 15.931], [4.395, 8.784, 15.941], [7.732, 2.61, 16.627], [0.97, 6.363, 16.724], [6.377, 10.155, 16.695], [2.362, 10.186, 16.775], [3.706, 2.577, 16.8], [5.076, 6.421, 16.854], [0.385, 8.767, 17.542], [3.049, 5.003, 17.541], [5.764, 1.204, 17.509], [0.304, 11.572, 17.509], [2.982, 7.787, 17.545], [5.71, 3.993, 17.527], [7.075, 6.391, 18.345], [1.664, 2.6, 18.306], [4.388, 10.176, 18.324], [5.721, 8.311, 18.353], [0.343, 4.476, 18.316], [3.028, 0.721, 18.35], [7.065, 10.66, 19.093], [1.715, 6.876, 19.125], [4.399, 3.104, 19.142], [1.672, 9.681, 19.133], [4.343, 5.897, 19.172], [7.034, 2.132, 19.067], [3.705, 8.285, 19.921], [6.384, 4.501, 19.925], [1.014, 0.725, 19.913], [7.72, 8.284, 19.929], [2.348, 4.486, 19.912], [5.045, 0.729, 19.915], [5.738, 6.881, 20.724], [0.375, 3.094, 20.716], [3.044, 10.66, 20.73], [5.692, 9.688, 20.702], [0.337, 5.898, 20.706], [3.009, 2.121, 20.71], [4.363, 4.506, 21.497], [7.044, 0.73, 21.496], [1.695, 8.295, 21.504], [3.04, 6.385, 21.507], [5.718, 2.606, 21.506], [0.375, 10.167, 21.507], [4.388, 8.785, 22.299], [7.092, 4.989, 22.321], [1.731, 1.204, 22.311], [7.024, 7.792, 22.316], [1.662, 4.005, 22.302], [4.324, 11.559, 22.318]]}}], "notes_on_the_results": {"notes": ["the search could add or remove atoms at the chemical potentials given, as if from a reservoir, and the interface energy includes what that gained; had the two crystals been their only source, with pure elements left over or the alloy's proportions shifted, the same cells would give 1.73 J/m², or less if those elements reacted in turn"]}, "run_times": ["structure search with the learned potential PET-MAD (213 atoms): 772 s on 16 vCPUs (Intel Xeon).", "r²SCAN relaxation in our DFT code (213 atoms): 620 s on 60 vCPUs (AMD EPYC).", "r²SCAN single point in our DFT code (213 atoms): 798 s on 60 vCPUs (AMD EPYC)."]}